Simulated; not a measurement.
{"material": "amorphous SiO₂/largely crystalline HfO₂ with an oxide layer of 50% Li and 50% Sr", "family": "dipole layers between amorphous silica and largely crystalline hafnia", "design": {"dopant": "Sr", "codopant": "Li", "share": 50}, "added_cations_1e14_per_cm2": {"Li": 3.63, "Sr": 3.63}, "method": "Learned potentials made this structure. NEP89 quenched the two films, and PET-MAD relaxed them, and then, with every mass set to 25 u, melted the middle of the stack at 5000 K, held it at 3200 K for 4.5 ps, cooled it to 1400 K in 9 ps and then to 100 K, and relaxed it. r²SCAN at 500 eV (PAW, Γ point, dipole correction) then relaxed it for up to 12 steps, towards 0.12 eV/Å. Atoms tagged 0 stayed where the potentials put them, and those tagged 2 moved as one body. The undoped stacks' and crystalline oxides' values were calculated beforehand in the DFT code, with the same PAW files. A threshold shift is the vacuum step of a blank, which is the same stack with a layer of HfO₂, less this stack's.", "check_against_measurements": "This method missed its check: for six elements, differences between mean shifts were 0.32 V off, where 0.25 was allowed and predicting no change gives 0.44. That supports a large change's direction, and not its size. The other quantities are unchecked. No measured shift was compared for Li. Measured with Sr alone, in other stacks: the most negative of five caps of unknown dose (Kirsch et al., Applied Physics Letters, 2008), whose shifts were 0.25 to 0.6 V in size (Sivasubramani et al., VLSI Symposium 2007).", "limits": "There is no silicon channel, gate metal or fixed charge, and the layer was put at the interface by hand. The potentials have no explicit long-range electrostatics. PET-MAD's energies favour large dipoles more than r²SCAN's do, so it probably exaggerates differences between layers. The slab's free faces can set its gap. The melt's height is fixed by an assumed volume for each oxide, which the added thickness mostly repeats.", "note": "This is one small glass. Its step scatters from glass to glass by 0.6 to 1.2 V, depending on the layer, so only the mean of many is a prediction. A state's shares are as the DFT code divides it among the atoms, and another division would give other shares.", "zero_of_the_shifts": "The blank only adds HfO₂ to HfO₂, which should shift nothing, yet its vacuum step lies 0.26 ± 0.05 V from that of the stack with no layer, for an unknown cause. So the zero of these shifts is unsure by about that much, and those from the blank were mostly more negative than the measured ones.", "threshold_shift_of_all_cells_V": {"mean": -0.884, "standard_error": 0.082, "cells": 128, "mean_from_the_stack_with_no_layer": -0.619}, "r2SCAN": {"vacuum_step_hafnia_less_silica_eV": -1.432, "slab_gap_eV": 3.885, "highest_filled_state_shares": {"O": 0.94, "Si": 0.03, "Hf": 0.01, "Li": 0.02, "Sr": 0.0}, "lowest_empty_state_shares": {"O": 0.4, "Si": 0.0, "Hf": 0.59, "Li": 0.0, "Sr": 0.0}, "threshold_shift_V": 0.156, "largest_force_left_eV_per_angstrom": 0.078, "dopants": {"Li": {"effective_coordination_number": 3.51, "oxygen_bond_angstrom": 1.984, "share_of_its_oxygens_on_Si": 0.54, "share_of_its_oxygens_on_Hf": 0.77}, "Sr": {"effective_coordination_number": 5.79, "oxygen_bond_angstrom": 2.568, "share_of_its_oxygens_on_Si": 0.57, "share_of_its_oxygens_on_Hf": 0.52}}, "Si_O_Si_bridges": 40, "oxygens_on_one_Si": 16, "O_O_bonds": 0}, "structure_from_the_learned_potentials": {"cell_angstrom": [10.5, 10.5, 28.0], "elements": "O O O O O O Si O Si Si Si O O O O O Si Si Si O O O O O O Si Si Si O O O Si O O O O Si O O O O Si O O O O Si Si O O Si Si O O Si O O O O O Si Si Si Si O O O Si O O O Si O O Hf O O Hf Hf Hf O O O Hf O O O O Hf O O O Hf O O Hf O O O O Hf O Hf O O Hf O O O O O O Hf Hf Hf O Hf Hf O O O Hf Hf O Hf O O O Hf O Hf O O O O O O O O Hf Hf O O Hf Li O O Li Sr O Sr Sr O Li O Sr O Li", "tags": "01000110010010111010110110011101111010000110111101110000110000011010101022221112112112212212212122211122122221112211111112221112121121212122221111111111111111", "positions_angstrom": [[2.609, 7.785, 8.071], [6.623, 6.499, 12.118], [5.663, 5.964, 8.288], [4.306, 8.141, 6.122], [8.296, 1.01, 5.959], [9.894, 0.343, 10.634], [6.451, 1.978, 9.334], [8.242, 5.737, 7.283], [5.286, 4.387, 8.221], [10.208, 7.774, 14.53], [10.488, 8.053, 6.236], [6.395, 3.799, 7.212], [5.169, 1.232, 15.933], [2.153, 3.563, 5.502], [5.675, 3.41, 9.487], [1.655, 7.972, 10.327], [2.143, 4.148, 11.462], [8.825, 5.439, 5.796], [1.277, 7.37, 8.849], [3.838, 4.085, 7.559], [5.67, 0.836, 10.191], [3.634, 3.706, 11.875], [0.274, 1.742, 5.792], [7.697, 9.886, 9.216], [2.111, 5.807, 11.452], [6.728, 1.001, 6.289], [0.624, 3.317, 6.037], [6.9, 5.344, 13.244], [7.316, 6.846, 9.726], [1.877, 1.405, 16.395], [6.477, 1.127, 7.917], [6.033, 9.904, 9.478], [0.942, 3.842, 12.47], [5.87, 8.789, 10.648], [5.794, 4.191, 13.233], [6.797, 8.0, 7.307], [0.6, 4.236, 9.128], [1.538, 8.068, 5.718], [9.853, 0.628, 7.987], [2.889, 5.972, 6.047], [6.051, 10.086, 5.865], [2.908, 7.217, 11.276], [9.801, 4.154, 10.032], [4.785, 4.361, 5.143], [3.544, 9.769, 15.309], [0.987, 5.822, 9.016], [5.03, 10.122, 15.93], [8.931, 0.493, 9.377], [9.567, 6.902, 5.498], [1.866, 3.583, 9.952], [2.353, 8.805, 15.862], [6.009, 7.184, 10.764], [9.976, 4.324, 5.467], [4.895, 9.647, 8.187], [7.15, 6.618, 8.1], [6.222, 2.207, 5.306], [7.042, 6.064, 14.698], [4.406, 6.762, 10.668], [7.487, 4.775, 5.033], [0.604, 3.731, 7.591], [3.409, 4.463, 6.025], [5.507, 8.925, 6.868], [6.265, 3.812, 5.592], [4.154, 4.102, 13.374], [2.955, 8.177, 12.522], [0.049, 7.833, 7.888], [3.496, 5.419, 13.958], [2.859, 7.511, 6.487], [9.021, 8.181, 15.57], [9.984, 9.557, 5.887], [1.05, 8.731, 14.9], [9.77, 0.587, 6.38], [8.874, 3.657, 20.953], [1.881, 8.908, 20.959], [7.124, 10.321, 21.438], [3.624, 1.262, 22.967], [10.205, 7.772, 18.761], [10.311, 1.652, 15.675], [1.825, 8.146, 18.996], [5.376, 2.409, 22.541], [9.928, 8.08, 12.982], [10.396, 4.934, 19.295], [3.63, 8.953, 22.918], [9.169, 4.604, 15.192], [1.873, 9.326, 17.345], [1.877, 6.186, 21.15], [7.127, 6.512, 22.962], [3.032, 7.343, 15.932], [7.126, 5.071, 21.436], [1.877, 3.658, 20.955], [10.48, 6.158, 14.629], [5.379, 3.655, 20.954], [3.626, 10.321, 21.441], [7.69, 7.911, 18.117], [8.876, 8.906, 20.956], [8.919, 6.193, 18.697], [0.128, 6.512, 22.964], [5.375, 0.934, 21.152], [7.126, 1.263, 22.962], [8.538, 2.809, 15.99], [7.179, 7.546, 16.01], [2.45, 4.317, 16.831], [8.875, 2.409, 22.538], [3.628, 3.704, 22.912], [1.825, 6.292, 18.225], [1.878, 7.657, 22.542], [1.877, 0.936, 21.151], [0.126, 1.264, 22.965], [3.628, 6.51, 22.963], [3.36, 10.242, 19.402], [3.707, 2.885, 14.331], [8.383, 4.616, 13.165], [0.126, 10.323, 21.44], [3.627, 5.071, 21.436], [9.029, 9.523, 18.586], [7.182, 10.059, 19.35], [3.579, 2.664, 16.252], [1.779, 4.17, 18.725], [6.478, 2.244, 18.385], [4.951, 4.259, 16.926], [6.169, 9.132, 15.315], [5.377, 7.658, 22.538], [1.876, 2.409, 22.54], [0.126, 8.954, 22.916], [3.704, 6.046, 17.312], [9.366, 0.402, 17.214], [3.709, 4.86, 19.287], [8.876, 0.933, 21.15], [1.964, 0.855, 18.395], [5.375, 8.906, 20.953], [5.642, 8.445, 18.796], [7.184, 5.039, 19.275], [5.377, 6.183, 21.148], [3.498, 2.286, 18.397], [7.124, 8.954, 22.912], [0.749, 2.45, 18.612], [7.126, 3.705, 22.914], [3.804, 7.586, 18.901], [0.123, 3.705, 22.911], [0.126, 5.073, 21.437], [8.877, 7.658, 22.541], [8.877, 6.185, 21.15], [0.343, 10.224, 19.362], [5.542, 3.84, 18.788], [3.523, 7.192, 14.005], [8.674, 5.645, 16.861], [8.042, 1.927, 9.718], [1.573, 4.773, 14.355], [0.893, 9.819, 12.364], [10.243, 1.001, 13.908], [10.022, 6.004, 11.712], [9.516, 2.48, 11.888], [0.313, 3.568, 15.242], [6.823, 2.072, 16.43], [5.118, 9.791, 17.534], [8.846, 2.536, 18.751], [5.594, 6.979, 17.264], [5.11, 0.898, 18.724]]}, "structure_after_r2SCAN": {"cell_angstrom": [10.5, 10.5, 28.0], "elements": "O O O O O O Si O Si Si Si O O O O O Si Si Si O O O O O O Si Si Si O O O Si O O O O Si O O O O Si O O O O Si Si O O Si Si O O Si O O O O O Si Si Si Si O O O Si O O O Si O O Hf O O Hf Hf Hf O O O Hf O O O O Hf O O O Hf O O Hf O O O O Hf O Hf O O Hf O O O O O O Hf Hf Hf O Hf Hf O O O Hf Hf O Hf O O O Hf O Hf O O O O O O O O Hf Hf O O Hf Li O O Li Sr O Sr Sr O Li O Sr O Li", "tags": "01000110010010111010110110011101111010000110111101110000110000011010101022221112112112212212212122211122122221112211111112221112121121212122221111111111111111", "positions_angstrom": [[2.609, 7.785, 8.071], [6.606, 6.462, 12.099], [5.663, 5.964, 8.288], [4.306, 8.141, 6.122], [8.296, 1.01, 5.959], [9.89, 0.331, 10.623], [6.45, 1.973, 9.332], [8.242, 5.737, 7.283], [5.286, 4.387, 8.221], [10.18, 7.744, 14.462], [10.488, 8.053, 6.236], [6.395, 3.799, 7.212], [5.166, 1.154, 15.861], [2.153, 3.563, 5.502], [5.676, 3.406, 9.482], [1.652, 7.95, 10.322], [2.126, 4.126, 11.438], [8.825, 5.439, 5.796], [1.276, 7.36, 8.842], [3.838, 4.085, 7.559], [5.661, 0.829, 10.184], [3.604, 3.629, 11.833], [0.274, 1.742, 5.792], [7.696, 9.878, 9.21], [2.129, 5.776, 11.407], [6.728, 1.001, 6.289], [0.624, 3.317, 6.037], [6.885, 5.279, 13.196], [7.326, 6.843, 9.719], [1.871, 1.334, 16.334], [6.477, 1.127, 7.917], [6.035, 9.898, 9.473], [0.927, 3.853, 12.457], [5.872, 8.776, 10.634], [5.783, 4.12, 13.158], [6.797, 8.0, 7.307], [0.581, 4.234, 9.12], [1.538, 8.068, 5.718], [9.853, 0.628, 7.987], [2.889, 5.972, 6.047], [6.051, 10.086, 5.865], [2.914, 7.186, 11.248], [9.777, 4.164, 10.015], [4.785, 4.361, 5.143], [3.522, 9.71, 15.237], [0.998, 5.811, 8.992], [5.014, 10.047, 15.855], [8.929, 0.486, 9.37], [9.567, 6.902, 5.498], [1.829, 3.551, 9.937], [2.344, 8.737, 15.794], [6.009, 7.171, 10.748], [9.976, 4.324, 5.467], [4.895, 9.647, 8.187], [7.15, 6.618, 8.1], [6.222, 2.207, 5.306], [7.015, 5.976, 14.659], [4.41, 6.749, 10.624], [7.487, 4.775, 5.033], [0.604, 3.731, 7.591], [3.409, 4.463, 6.025], [5.507, 8.925, 6.868], [6.265, 3.812, 5.592], [4.147, 4.021, 13.325], [2.974, 8.124, 12.508], [0.049, 7.833, 7.888], [3.501, 5.34, 13.921], [2.859, 7.511, 6.487], [8.994, 8.125, 15.515], [9.984, 9.557, 5.887], [1.034, 8.667, 14.844], [9.77, 0.587, 6.38], [8.845, 3.576, 20.887], [1.852, 8.827, 20.894], [7.096, 10.241, 21.372], [3.596, 1.181, 22.901], [10.186, 7.711, 18.716], [10.3, 1.611, 15.621], [1.803, 8.075, 18.934], [5.347, 2.328, 22.475], [9.904, 8.089, 12.925], [10.37, 4.875, 19.236], [3.601, 8.872, 22.852], [9.149, 4.551, 15.138], [1.863, 9.24, 17.28], [1.849, 6.105, 21.084], [7.098, 6.432, 22.897], [3.028, 7.279, 15.858], [7.097, 4.99, 21.371], [1.848, 3.577, 20.89], [10.435, 6.124, 14.535], [5.35, 3.574, 20.888], [3.597, 10.24, 21.376], [7.67, 7.84, 18.055], [8.847, 8.825, 20.891], [8.892, 6.134, 18.643], [0.099, 6.431, 22.899], [5.346, 0.853, 21.087], [7.098, 1.182, 22.897], [8.508, 2.756, 15.905], [7.159, 7.47, 15.955], [2.443, 4.237, 16.763], [8.846, 2.328, 22.472], [3.599, 3.623, 22.846], [1.795, 6.227, 18.134], [1.85, 7.576, 22.477], [1.848, 0.855, 21.086], [0.097, 1.183, 22.899], [3.599, 6.43, 22.897], [3.324, 10.159, 19.339], [3.711, 2.794, 14.271], [8.367, 4.56, 13.104], [0.098, 10.242, 21.375], [3.598, 4.99, 21.371], [9.008, 9.455, 18.515], [7.155, 9.984, 19.282], [3.567, 2.581, 16.193], [1.748, 4.126, 18.651], [6.457, 2.177, 18.31], [4.94, 4.183, 16.861], [6.151, 9.047, 15.249], [5.348, 7.577, 22.473], [1.848, 2.328, 22.475], [0.097, 8.873, 22.85], [3.683, 5.976, 17.236], [9.359, 0.35, 17.164], [3.682, 4.79, 19.22], [8.847, 0.852, 21.084], [1.939, 0.788, 18.328], [5.346, 8.825, 20.888], [5.608, 8.375, 18.725], [7.153, 4.973, 19.214], [5.348, 6.102, 21.082], [3.502, 2.194, 18.329], [7.095, 8.874, 22.847], [0.733, 2.399, 18.521], [7.098, 3.625, 22.849], [3.778, 7.505, 18.832], [0.095, 3.624, 22.846], [0.097, 4.992, 21.372], [8.848, 7.577, 22.476], [8.848, 6.104, 21.085], [0.32, 10.166, 19.296], [5.511, 3.761, 18.72], [3.548, 7.118, 13.959], [8.682, 5.576, 16.814], [8.04, 1.916, 9.714], [1.555, 4.735, 14.328], [0.936, 9.798, 12.307], [10.253, 0.972, 13.859], [10.014, 6.0, 11.7], [9.507, 2.45, 11.88], [0.296, 3.53, 15.221], [6.802, 2.009, 16.354], [5.075, 9.71, 17.458], [8.825, 2.491, 18.675], [5.577, 6.9, 17.206], [5.091, 0.828, 18.663]]}, "run_times": ["melt and quench of 2 cells with the learned potential PET-MAD, 64 runs (158 atoms): 2,682 to 5,552 s each on 4 vCPUs (AMD EPYC, Intel Xeon).", "r²SCAN relaxation, 128 runs (158 atoms): 75 to 1,528 s each on 16 vCPUs (AMD EPYC, Intel Xeon).", "HSE06 single point, 4 runs (158 atoms): 374 to 922 s each on 16 vCPUs (AMD EPYC, Intel Xeon)."]}